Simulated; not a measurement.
{"step": "TiCpCl2* + AlH(CH3)2Cl* → Ti(CH3)CpCl2* + AlH(CH3)Cl*", "abbreviations": {"Cp": "cyclopentadienyl, C5H5"}, "face": "Al₃Ti(110)", "about": "Part of a network of reactions for the thermal atomic layer deposition of Al3Ti on itself. The slab was cut from the crystal at rev-vdW-DF2's lattice (a = 3.833, c = 8.610 Å), and is 8.1 Å thick, with its lowest 57% of atoms held and Al outermost. In rev-vdW-DF2 it had the lowest surface energy of 23 endings of 9 low-index faces that aren't polar, each in its smallest cell, at chemical potentials midway between those of the film's equilibria with its two neighbouring solids. In rev-vdW-DF2's tests of this slab with Cl, CO and an adatom, a finer k-mesh than the energies' moved an energy of adsorption by up to 0.03 eV (1.9%), a wider cell (where the site was the same) by 0.007 eV (0.5%), and more held layers by 0.07 eV (4.5%), where the percentages are of those energies' mean size.", "method": "Plane-wave PAW DFT in our DFT code. rev-vdW-DF2 made the structures and vibrations, from starts that learned potentials proposed, and r²SCAN+rVV10, optB88-vdW and RPBE are single points on those structures. optB88-vdW is close kin to rev-vdW-DF2, so their agreement shows little, and RPBE has no dispersion, so it binds large fragments too weakly. A star marks what is adsorbed. Each fragment is alone in its cell on a clean face, where a film that grows is crowded and rough. Energies are electronic, with no zero-point energy unless they say so. The slab is Al88Ti24, with its lowest 64 atoms held, in a cell of 1.87 nm² by 27.5 Å, with a dipole correction. Its k-mesh is 2×2 shifted for structures and 2×2 shifted for energies, which are extrapolated from a Gaussian smearing of 0.2 eV. Each energy had a search for lower electronic states. rev-vdW-DF2's also tested for a magnet, and the other methods have spin only where it found one. Wavenumbers are with the slab held still, so by the reduced mass the stretch of a bond to one of its atoms is too low, by up to about half where that atom is much the lighter. Reactants and products are each at their lowest found, and apart, from runs that aren't among those timed here. Atoms count as bonded within 1.22 times the sum of their covalent radii plus 0.1 Å, and hollows of different stacking aren't told apart.", "search": "The learned potential PET-MAD began 36 scans and 80 guesses with the bonds half made, and refined the lowest. Another learned potential climbed from 32 copies of the lowest tops. DFT tried 2 of the lowest paths, and a lower one may exist. Moves between sites and conformers are taken to be faster than the step. One calculator jumped between all these structures, which is the likely cause of any warning on its trajectory's energy.", "known_errors": ["Against 15 barriers of small molecules on Ru, Rh, Ir and NiAl, derived from measurements (three are those of functionals that match molecular beams, one of them RPBE), the mean absolute error was 0.41 eV (46% of the mean size) in rev-vdW-DF2, 0.50 (55%) in r²SCAN+rVV10, 0.35 (39%) in optB88-vdW and 0.16 (18%) in RPBE. On average rev-vdW-DF2 put the 7 from the gas 0.56 eV (77%) too low, the 5 splittings on the surface 0.29 eV (31%) too low and the 3 recombinations 0.28 eV (22%) too high. In rev-vdW-DF2, 29 differences between them of over 0.2 eV (0.87 on average) were 58% off, and 86% had the right sign. So rev-vdW-DF2 missed our pass mark (0.2 eV and 25%, with differences under 50% off and 85% right in sign). RPBE met it. Trends between faces are barely tested. No measured case had a halogen, a precursor or a large ligand, or was on Mo or a silicide.", "In all 26 whole reactions that were checked against tabulated enthalpies (of metal halides, carbonyls and RuO₄), all four methods put the way from the gaseous precursor to the film too far uphill, by a mean 1.6 to 1.9 eV a molecule (47% to 57% of the mean size). Their spread doesn't show this error, and how it's shared among the steps is unknown.", "A random 162 steps were searched again on PET-MAD alone, about three times as hard and from another seed. In rev-vdW-DF2 its top was over 0.1 eV lower (about 14% of a typical barrier) in 24, and that much higher in 11. Only 10 of the lower ones were converged saddles that lead to the products, and those were at most 0.5 eV lower.", "As a test of the program alone, VASP made r²SCAN+rVV10 single points on the same structures for 1099 steps of smaller fragments without spin. Its barriers differed from our DFT code's by a mean 0.004 eV (0.6% of their mean size), and by at most 0.03."], "outcome": "The top is a saddle that was converged on DFT's forces, with a negative curvature along its mode. DFT relaxations from its two sides gave the structures before and after it. Those could stop at 0.05 eV/Å, so either may be a shelf and no true minimum.", "top_above_the_reactants_eV": {"rev-vdW-DF2": 2.0, "r²SCAN+rVV10": 2.21, "optB88-vdW": 1.81, "RPBE": 1.74, "range": "0.47 eV, 24% of their mean size (0.40 eV without RPBE)"}, "reaction_energy_eV": {"rev-vdW-DF2": 0.58, "r²SCAN+rVV10": 0.83, "optB88-vdW": 0.56, "RPBE": 0.74, "range": "0.27 eV, 40% of their mean size (0.27 eV without RPBE)", "signs": "agree"}, "rates": {"about": "By transition-state theory, at kT/h over the highest in free energy of the top and the two sides, with no tunnelling, diffusion or count of equivalent paths. Where two fragments meet, a constant is per site, and is to be multiplied by both coverages. The adsorbate's atoms vibrate harmonically on a rigid slab, with imaginary modes and those under 50 cm⁻¹ raised to that, which understates the entropy of what is loosely bound.", "°C": [200, 300, 400], "forward": {"rev-vdW-DF2_zero_point_change_to_the_top_eV": 0.04, "rev-vdW-DF2_prefactor_over_the_top_at_300_°C_per_s": "1.0e+13", "log10_rate_constant_per_s": {"rev-vdW-DF2": [-8.7, -4.9, -2.3], "r²SCAN+rVV10": [-11.0, -6.8, -3.9], "optB88-vdW": [-6.7, -3.2, -0.8], "RPBE": [-5.9, -2.6, -0.3], "range": [5.1, 4.2, 3.6], "range_without_RPBE": [4.3, 3.6, 3.1]}}, "backward": {"rev-vdW-DF2_zero_point_change_to_the_top_eV": 0.09, "rev-vdW-DF2_prefactor_over_the_top_at_300_°C_per_s": "2.1e+13", "log10_rate_constant_per_s": {"rev-vdW-DF2": [-2.8, 0.0, 1.9], "r²SCAN+rVV10": [-2.4, 0.3, 2.2], "optB88-vdW": [-0.9, 1.5, 3.3], "RPBE": [1.7, 3.7, 5.1], "range": [4.5, 3.7, 3.2], "range_without_RPBE": [1.9, 1.5, 1.4]}}}, "in_rev-vdW-DF2": {"apart": {"TiCpCl2*": "Ti to 4 Al and 1 Ti; Cl to 1 Al (×2)", "AlH(CH3)2Cl*": "Al to 2 Al and 1 Ti; C to 1 Al; Cl to 1 Al; H to 1 Al and 1 Ti", "AlH(CH3)Cl*": "Al to 4 Al and 1 Ti; Cl to 1 Al; H to 1 Al", "Ti(CH3)CpCl2*": "Ti to 4 Al and 1 Ti; C to 1 Al (×3); Cl to 1 Al (×2)"}, "along_the_path": {"before": {"eV_against_the_top_on_the_structures_mesh": -0.53, "parting_Al14–C19_Å": 2.0, "forming_Ti1–C19_Å": 2.75, "bonded": "Ti to 1 Al; Cl to 1 Al (×2); H to 1 Al"}, "top": {"eV_against_the_top_on_the_structures_mesh": 0.0, "parting_Al14–C19_Å": 2.72, "forming_Ti1–C19_Å": 2.18, "bonded": "Ti to 1 Al; Cl to 1 Al (×2); Al to 1 Al; H to 1 Al"}, "after": {"eV_against_the_top_on_the_structures_mesh": -1.02, "parting_Al14–C19_Å": 4.81, "forming_Ti1–C19_Å": 2.12, "bonded": "Ti to 1 Al; Cl to 1 Al (×3); Al to 4 Al and 1 Ti; H to 1 Al"}}, "at_the_top": {"bonds_to_the_slab_Å": {"Ti1–Al(s)": [3.06], "Cl12–Al(s)": [2.38], "Cl13–Al(s)": [2.32], "Al14–Al(s)": [2.92], "H24–Al(s)": [1.74]}, "own_bonds_Å": {"Ti1–C2": 2.35, "Ti1–C4": 2.35, "C2–C4": 1.42, "Ti1–C6": 2.37, "C4–C6": 1.42, "Ti1–C8": 2.38, "C6–C8": 1.42, "Ti1–C10": 2.37, "C2–C10": 1.42, "C8–C10": 1.42, "Ti1–Cl12": 2.48, "Ti1–Cl13": 2.51, "Al14–C15": 1.96, "Ti1–C19": 2.18, "Al14–Cl23": 2.13, "Al14–H24": 1.67}, "bader_charge_e": -1.07, "bader_charges_e": {"Ti1": 1.58, "C2": -0.13, "C4": -0.15, "C6": -0.16, "C8": -0.12, "C10": -0.12, "Cl12": -0.78, "Cl13": -0.79, "Al14": 2.18, "C15": -0.74, "C19": -0.42, "Cl23": -0.83}, "work_function_eV": {"clean": 4.31, "with_it": 4.17}, "moment_of_the_cell_μB": 0.48, "largest_move_of_a_slab_atom_Å": 0.1, "wavenumbers_cm-1": "134i 31 38 41 50 57 64 68 76 81 115 118 122 151 169 180 185 188 193 221 238 254 278 299 311 370 441 452 586 593 601 622 645 648 692 713 791 808 816 826 831 887 904 967 1009 1012 1057 1060 1094 1126 1170 1252 1345 1360 1365 1385 1389 1392 1424 1431 1600 2852 2921 2996 2997 3021 3064 3116 3130 3147 3155 3166", "structure_Å": "Ti1 0.00 0.00 2.77; C2 1.31 -0.82 4.54; H3 2.17 -0.24 4.86; C4 1.31 -1.80 3.51; H5 2.17 -2.10 2.92; C6 -0.02 -2.29 3.37; H7 -0.35 -3.06 2.68; C8 -0.83 -1.60 4.31; H9 -1.90 -1.73 4.44; C10 -0.01 -0.69 5.03; H11 -0.34 -0.01 5.81; Cl12 2.18 1.09 2.30; Cl13 -2.49 0.10 2.41; Al14 -0.35 4.49 2.74; C15 -2.24 4.74 3.21; H16 -2.92 4.06 2.68; H17 -2.57 5.78 3.03; H18 -2.31 4.55 4.29; C19 -0.46 1.93 3.66; H20 0.44 2.41 4.06; H21 -0.74 2.28 2.64; H22 -1.33 2.02 4.33; Cl23 1.09 5.66 3.78; H24 0.62 3.58 1.74; Al(s) -0.16 -1.41 0.06; Al(s) 2.44 1.88 0.07; Al(s) -2.36 0.26 0.10; Al(s) 0.32 3.65 0.02"}}, "notes": ["Whatever has over nine atoms other than H is in a wider cell than the rest. Each energy is taken against its own cell's clean slab."], "doubts": ["Some of these results are doubtful; see the notes after them."], "notes_on_the_results": {"doubts": ["TiCpCl2* has a moment in r²SCAN+rVV10 that differs from rev-vdW-DF2's by over 2 μB, so that energy may include the slab's own magnetism.", "The top has a moment in r²SCAN+rVV10 that differs from rev-vdW-DF2's by over 2 μB, so that energy may include the slab's own magnetism."]}, "run_times": ["a search for a fragment's poses with the learned potential PET-MAD (125 atoms): 959 s on 16 vCPUs (AMD EPYC).", "a search for a step's saddles with the learned potential PET-MAD (136 atoms): 4,725 s on 16 vCPUs (AMD EPYC).", "rev-vdW-DF2 search for a saddle and its ends in our DFT code, with the learned potential PET-MAD choosing the steps (136 atoms): 3,989 s on 16 vCPUs (AMD EPYC).", "rev-vdW-DF2 relaxation of a slab in our DFT code (112 atoms): 39 s on 16 vCPUs (AMD EPYC).", "rev-vdW-DF2 single point on a slab in our DFT code, with a search for lower electronic states, 3 runs (112 to 136 atoms): 21 to 200 s each on 16 vCPUs (AMD EPYC).", "r²SCAN+rVV10 single point on a slab in our DFT code, with a search for lower electronic states, 2 runs (112 to 136 atoms): 121 to 2,088 s each on 16 vCPUs (AMD EPYC, Intel Xeon).", "optB88-vdW single point on a slab in our DFT code, with a search for lower electronic states, 2 runs (112 to 136 atoms): 41 to 227 s each on 16 vCPUs (AMD EPYC).", "RPBE single point on a slab in our DFT code, with a search for lower electronic states, 2 runs (112 to 136 atoms): 27 to 205 s each on 16 vCPUs (AMD EPYC, Intel Xeon).", "searches for saddles and their ends with a learned potential, and not DFT (136 atoms): 28 s on one shared H100.", "rev-vdW-DF2 force constants of an adsorbate by finite differences in our DFT code, 4 runs (136 atoms): 1,258 to 4,610 s each on 16 vCPUs (AMD EPYC, Intel Xeon)."]}